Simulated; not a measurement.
{"formula": "LuNi2O4", "space_group": "Fd-3m", "property": "phonon spectrum", "method": {"name": "harmonic phonons by finite displacements in r²SCAN+U", "program": "Our DFT code for the forces and phonopy 4.13 for the interpolation, with our own scripts for the force constants and sums", "known_error": "In our tests of r²SCAN, 11 of 136 crystals with a measured structure had an imaginary mode, and in 7 crystals whose lowest mode was at 20i to 73i cm⁻¹, VASP's lay within 9 cm⁻¹ of it."}, "notes": ["The force constants are from frozen waves at 3 distinct wavevectors, on a superlattice that is at least 12 Å across.", "The electrons are smeared by 0.15 eV, which weakens any anomaly that comes from the Fermi surface.", "The zone's boundary is listed only where a wave doubles the cell.", "r²SCAN can invent an imaginary mode in a magnetic metal: in our test it gave a stable ferromagnet (hcp Co) a large one, in two programs.", "The k-points can move a metal's low modes far: in our tests a denser mesh raised one by half in one metal, and made a large imaginary one real in another.", "The spectrum is that of this magnetic state, and weak moments that the real metal lacks could hide an instability.", "The dispersion's lines are in the reciprocal axes of the conventional cell, and run from Γ up to the wave that doubles the primitive cell. A point with * is interpolated, which is least sure for the lowest branches, and can make a real mode imaginary.", "A negative frequency is an imaginary one.", "The remaining notes are on the crystal's structure and ground state.", "r²SCAN+U can choose the wrong magnetic order, or give one to a crystal that really has none."], "caution": "Some of these results are doubtful; see the notes after them.", "structure": {"origin_choice": 2, "cell": {"a": 8.598}, "sites": [["Lu", "8a", 0.125, 0.125, 0.125], ["Ni", "16d", 0.5, 0.5, 0.5], ["O", "32e", 0.2644, 0.2644, 0.2644]], "relaxed_in": "r²SCAN+U (U = 2.4 eV on Ni)", "starting_structure": "a calculated one from the Open Quantum Materials Database"}, "values": {"has_imaginary_modes": true, "most_imaginary_frequency_cm-1": -81, "most_imaginary_at": "L", "highest_frequency_cm-1": 686, "optical_frequencies_at_gamma_cm-1": [66, 66, 66, 78, 78, 78, 144, 144, 144, 172, 172, 172, 228, 228, 253, 253, 286, 286, 286, 293, 293, 293, 350, 375, 375, 375, 405, 405, 405, 434, 434, 434, 439, 439, 557, 557, 557, 654, 686], "frequencies_at_zone_boundary_cm-1": {"L": [-81, -81, 35, 35, 56, 73, 73, 122, 144, 151, 151, 155, 182, 212, 212, 219, 219, 226, 243, 243, 248, 257, 257, 280, 280, 327, 327, 329, 329, 346, 396, 396, 425, 425, 485, 485, 499, 526, 526, 582, 623, 657], "X": [-51, -51, 24, 24, 91, 91, 99, 99, 114, 114, 138, 138, 183, 183, 210, 210, 229, 229, 234, 234, 271, 271, 278, 278, 280, 280, 298, 298, 368, 368, 369, 369, 399, 399, 512, 512, 528, 528, 565, 565, 620, 620]}, "dispersion_cm-1": {"(ζ, 0, 0)": {"ζ = 0": [0, 0, 0, 66, 66, 66, 78, 78, 78, 144, 144, 144, 172, 172, 172, 228, 228, 253, 253, 286, 286, 286, 293, 293, 293, 350, 375, 375, 375, 405, 405, 405, 434, 434, 434, 439, 439, 557, 557, 557, 654, 686], "ζ = 1/2*": [31, 31, 50, 61, 61, 79, 112, 123, 123, 142, 142, 161, 166, 173, 173, 212, 233, 238, 238, 246, 260, 265, 279, 279, 289, 332, 334, 334, 373, 380, 380, 381, 422, 425, 483, 483, 488, 545, 545, 550, 642, 665], "ζ = 1": [-51, -51, 24, 24, 91, 91, 99, 99, 114, 114, 138, 138, 183, 183, 210, 210, 229, 229, 234, 234, 271, 271, 278, 278, 280, 280, 298, 298, 368, 368, 369, 369, 399, 399, 512, 512, 528, 528, 565, 565, 620, 620]}, "(ζ, ζ, 0)": {"ζ = 0": [0, 0, 0, 66, 66, 66, 78, 78, 78, 144, 144, 144, 172, 172, 172, 228, 228, 253, 253, 286, 286, 286, 293, 293, 293, 350, 375, 375, 375, 405, 405, 405, 434, 434, 434, 439, 439, 557, 557, 557, 654, 686], "ζ = 1/2*": [-27, 49, 62, 78, 88, 93, 94, 121, 134, 136, 146, 151, 177, 181, 185, 205, 221, 225, 241, 244, 256, 264, 272, 274, 281, 300, 324, 331, 347, 362, 372, 400, 418, 421, 484, 485, 511, 528, 553, 557, 632, 652], "ζ = 1": [-51, -51, 24, 24, 91, 91, 99, 99, 114, 114, 138, 138, 183, 183, 210, 210, 229, 229, 234, 234, 271, 271, 278, 278, 280, 280, 298, 298, 368, 368, 369, 369, 399, 399, 512, 512, 528, 528, 565, 565, 620, 620]}, "(ζ, ζ, ζ)": {"ζ = 0": [0, 0, 0, 66, 66, 66, 78, 78, 78, 144, 144, 144, 172, 172, 172, 228, 228, 253, 253, 286, 286, 286, 293, 293, 293, 350, 375, 375, 375, 405, 405, 405, 434, 434, 434, 439, 439, 557, 557, 557, 654, 686], "ζ = 1/4*": [20, 20, 44, 44, 82, 86, 86, 98, 123, 142, 145, 145, 174, 182, 182, 233, 233, 236, 250, 250, 257, 257, 283, 285, 285, 338, 354, 354, 355, 362, 396, 396, 431, 431, 465, 465, 485, 544, 544, 556, 645, 672], "ζ = 1/2": [-81, -81, 35, 35, 56, 73, 73, 122, 144, 151, 151, 155, 182, 212, 212, 219, 219, 226, 243, 243, 248, 257, 257, 280, 280, 327, 327, 329, 329, 346, 396, 396, 425, 425, 485, 485, 499, 526, 526, 582, 623, 657]}}, "density_of_states": {"bin_width_cm-1": 40, "percent_of_modes": [3, 6, 7, 10, 7, 9, 13, 6, 6, 7, 5, 1, 6, 5, 2, 3, 2, 0], "percent_imaginary": 2.5}, "mean_frequency_cm-1": null, "zero_point_energy_meV_per_atom": null, "vibrational_entropy_J_per_K_mol_atoms": null, "isochoric_heat_capacity_J_per_K_mol_atoms": null}, "ground_state": {"method": "r²SCAN+U", "program": "our DFT code", "energy_above_hull_meV_per_atom": 154, "magnetic_order": "ferromagnetic"}, "notes_on_the_results": {"notes": ["The imaginary modes weren't calculated again with more k-points, although too few can make one where the bands are steep.", "There are imaginary modes at 2 of the 3 wavevectors that were calculated. The lowest calculated mode is 81i cm⁻¹ at L. It has 92% of its kinetic energy on O, and moves the atoms mostly across the wavevector. O moves furthest. So the crystal, as calculated, would distort at 0 K, unless zero-point motion prevents it. Heat can make such a structure stable, which harmonic phonons can't show.", "The sums over the modes don't count as values, since they need every mode to be real. With every imaginary mode, which is 2.5% of all, taken as a real one of the same size, the sums over the zone give a mean frequency of 282 cm⁻¹, a zero-point energy of 52.4 meV per atom, and at 298 K an entropy of 25.8 and a heat capacity of 20.8 J/(K·mol of atoms). The lowest gap in the spectrum runs from 582 to 617 cm⁻¹.", "It's calculated as a metal, without LO–TO splitting, so if the real crystal has a gap, the top of each band of modes may be too low.", "The forces are those of its calculated ferromagnetic order at 0 K.", "The remaining notes are on the crystal's structure and ground state.", "The crystal comes out as a metal with its U, which suits insulators: a U favours moments, and an order of charges or orbitals that would open a gap can be missed."]}, "run_times": {"this_property": ["Our DFT code, r²SCAN+U single point (14 atoms, 8×8×8 k-mesh, spin-polarised): 49 s on 4 vCPUs (Intel Xeon).", "Our DFT code, r²SCAN+U single point, 14 runs (spin-polarised): from 84 s (14 atoms, 8×8×8 k-mesh) to 9.8 min (28 atoms, 256 k-points) on 16 vCPUs (Intel Xeon), summing to 50 min.", "phonopy, phonon spectrum and thermal properties from given force constants (14 atoms): 2 s on 4 vCPUs (AMD EPYC).", "phonopy, phonon density of states from given force constants (14 atoms): 2 s on 4 vCPUs (AMD EPYC).", "phonopy, phonon dispersion from given force constants (14 atoms): 1 s on 4 vCPUs (AMD EPYC).", "Together these used 13 vCPU-hours."]}}